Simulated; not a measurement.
{"formula": "La2Y3Se4", "space_group": "Immm", "property": "plasma frequency and Fermi velocity", "method": {"name": "r²SCAN+rVV10", "program": "The DFT code and BoltzTraP2 26.3.1", "known_error": "In our tests on 28 metals, its plasma frequencies missed the measured ones by 13% in the median and were mostly too high, most of all in the magnets Fe and FeSn, at 1.7 and 2.6 times the measured."}, "notes": ["BoltzTraP2 interpolated the bands from 2645 irreducible k-points. The sums over the Fermi surface are at 300 K, without spin–orbit coupling. The plasma frequency is Drude's, unscreened. All electrons are taken to have one mean free path λ, which isn't calculated. Correlations that make electrons heavier are left out.", "These are the figures of the magnetic order that is given, and can change much with that order."], "caution": "The crystal's structure or ground state is in some doubt; see the notes after the results.", "values": {"plasma_frequency_eV": 3.51, "rms_fermi_velocity_1e5_m_per_s": 4.63, "resistivity_times_mean_free_path_1e-16_ohm_m2": 20.2, "lowest_plasma_frequency_eV": 2.93, "highest_plasma_frequency_eV": 3.78, "resistivity_times_mean_free_path_along_best_axis_1e-16_ohm_m2": 16.9, "resistivity_times_mean_free_path_along_worst_axis_1e-16_ohm_m2": 30.5, "spin_polarisation_of_current_percent": -26}, "structure": {"cell": {"a": 4.015, "b": 5.937, "c": 20.46}, "sites": [["La", "4i", 0, 0, 0.41], ["Y", "2a", 0, 0, 0], ["Y", "4i", 0, 0, 0.198], ["Se", "4j", 0.5, 0, 0.1005], ["Se", "4j", 0.5, 0, 0.298]], "relaxed_in": "r²SCAN+rVV10", "starting_structure": "a calculated one from the Alexandria database"}, "ground_state": {"method": "r²SCAN+rVV10", "program": "dft", "energy_above_hull_meV_per_atom": 96, "magnetic_order": "ferromagnetic", "kind_of_order_is_decided_in_this_method": false}, "notes_on_the_results": {"notes": ["The plasma frequency is 3.78 eV along b, 3.74 along a and 2.93 along c, with a root mean square of 3.51.", "The resistivity times λ is 16.9 × 10⁻¹⁶ Ω m² along b, 17.7 along a and 30.5 along c, with a harmonic mean of 20.2.", "The mean plasma frequency is 2.13 eV for the majority spin and 2.78 eV for the minority spin, which add in squares. In these sums the two spins have 0.32 and 0.28 states per eV and atom, with root-mean-square velocities of 3.87 and 5.36 × 10⁵ m/s. With one relaxation time, the current's spin polarisation is 26%, in favour of the minority spin.", "The remaining notes are on the crystal's structure and ground state.", "The magnetic order is undecided, since the lowest states are too close to rank with confidence. DFT often gives a metal weak moments that the real one lacks, so this one's may not be real."]}, "run_times": {"this_property": ["r²SCAN+rVV10 single point with band energies, 12 runs (9 atoms, 392 k-points, spin-polarised): from 37 s (bands at 552 k-points) to 1.8 min (bands at 882 k-points) on 16 vCPUs, summing to 12 min.", "BoltzTraP2, band interpolation and Boltzmann transport, 5 runs (9 atoms, 14 bands): from 6 s (65 irreducible k-points) to 56 s (2,645 irreducible k-points) on 4 vCPUs (AMD EPYC), summing to 86 s.", "Together these used 3.3 vCPU-hours."]}}